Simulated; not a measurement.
{"formula": "Tl3TiF6", "space_group": "Immm", "property": "surface energy and band edges", "of": {"face": "(0 1 1)", "termination": "half a plane of Tl, with TlF at 1.61 Å beneath it as cut"}, "method": {"name": "r²SCAN+U (U = 1.4 eV on Ti) on a slab", "program": "dft"}, "notes": ["The cut leaves half of one plane on each side, and a face that ends in a whole plane can have very different values.", "The cut breaks 8.6 Tl–F (2.66 to 2.69 Å) bonds per nm², for the two new faces together.", "The slab is bare and stoichiometric. A learned potential (PET-OMat) chose its cut and starting positions, from which r²SCAN+U relaxed it, with its middle held.", "The values leave out spin–orbit coupling.", "The remaining notes are on the crystal's structure and ground state.", "In our tests on five chlorides and bromides, the gap in r²SCAN with a U was up to 1.5 eV too narrow. We have tested no fluoride, whose gap may be several eV too narrow.", "With spin–orbit coupling a gap in r²SCAN+U is usually too narrow, so it needn't be nearer the real one than the gap without.", "r²SCAN+U can choose the wrong magnetic order, or give one to a crystal that really has none.", "A U can give moments to a compound with one d electron that really has none, as it does the metal SrVO₃, and VO₂, whose ions really pair.", "With a U, an order of the d orbitals can distort a crystal far more than it really does."], "caution": "Some of these results are doubtful; see the notes after them.", "values": {"surface_energy_J_per_m2": null, "ionisation_energy_eV": null, "electron_affinity_eV": null}, "structure": {"cell": {"a": 5.97, "b": 7.056, "c": 9.308}, "sites": [["Tl", "2a", 0, 0, 0], ["Tl", "4j", 0.5, 0, 0.2869], ["Ti", "2c", 0.5, 0.5, 0], ["F", "4i", 0, 0, 0.2856], ["F", "8n", 0.2518, 0.3158, 0]], "relaxed_in": "r²SCAN+U (U = 1.4 eV on Ti)", "starting_structure": "a calculated one from the Materials Project", "slab": {"atoms": 60, "thickness_A": 16.9, "surface_cell": {"a": 6.56, "b": 10.69, "gamma": 84.0}}}, "ground_state": {"method": "r²SCAN+U", "program": "dft", "energy_above_hull_meV_per_atom": 51, "magnetic_order": "ferromagnetic", "kind_of_order_is_decided_in_this_method": false}, "notes_on_the_results": {"notes": ["Those differ slightly, which adds to the error of any difference between the runs, and can by itself fail a check.", "More than 3.5 Å below the face, neighbouring atoms move 1.2 Å against each other as the slab relaxes, so it may no longer be a piece of this crystal. So its figures are unreliable, and none is given as a value.", "In the slab's middle, the orbitals that have a U started from the crystal's own filling. Near its faces they went on from a thinner slab's, which had started from that too. The free atoms were slightly shaken. Some or all of the outer Ti ions ended in another filling than the crystal's. The outer ions' other fillings weren't searched, and one may lie lower.", "The remaining notes are on the crystal's structure and ground state.", "The crystal's relaxation began in space group Fm-3m with 10 atoms in the primitive cell, and didn't keep that symmetry.", "Another structure of this formula, one from the Materials Project in space group Immm too but with its atoms arranged differently, lies 6 meV per atom below the crystal.", "The magnetic order is undecided, since the lowest states are too close to rank with confidence."], "on_the_method": {"known_error": "None applies, since it gives no value."}}, "run_times": {"this_property": ["The learned potential PET-OMat, first guess at the structure, which DFT may not use (10 atoms): 8 s on 4 vCPUs (AMD EPYC).", "The learned potential PET-OMat, screening and relaxations of candidate slabs, 3 runs (at most 96 atoms): from 3.4 min (1 face) to 13 min (12 faces) on 16 vCPUs (AMD EPYC), summing to 20 min.", "r²SCAN+U single point, 13 runs (spin-polarised): from 11 s (20 atoms, 40 k-points) to 11 min (60 atoms, 40 k-points, cell with vacuum) on 16 vCPUs, summing to 33 min.", "r²SCAN+U single point, 2 runs (spin-polarised): 37 s (10 atoms, 80 k-points) and 40 s (20 atoms, 30 k-points) on 4 vCPUs (Intel Xeon).", "r²SCAN+U relaxation in a fixed cell, 10 runs (spin-polarised): from 62 s (20 atoms, 30 k-points, 11 steps) to 42 min (60 atoms, 18 k-points, cell with vacuum, 16 steps) on 16 vCPUs, summing to 92 min.", "r²SCAN+U relaxation in a fixed cell, with its SCF unconverged (60 atoms, 6 k-points, spin-polarised, cell with vacuum): 9.7 min on 16 vCPUs (AMD EPYC).", "r²SCAN+U relaxation in a fixed cell (60 atoms, 6 k-points, spin-polarised, cell with vacuum, 24 steps): 2.0 h on 32 vCPUs (AMD EPYC).", "r²SCAN+U single point (30 atoms, 16 k-points, spin-polarised, cell with vacuum): 10 min on 16 vCPUs (AMD EPYC).", "r²SCAN+U single point with band energies (60 atoms, 8 k-points, bands at 17 k-points, spin-polarised, cell with vacuum): 2.0 min on 16 vCPUs (AMD EPYC).", "r²SCAN+U single point with band energies (10 atoms, 45 k-points, bands at 1 k-point, spin-polarised): 17 s on 4 vCPUs (Intel Xeon).", "HSE06 single point with band energies (10 atoms, 45 k-points, bands at 5 k-points, spin-polarised): 13 s on 16 vCPUs (AMD EPYC).", "Together these used 109 vCPU-hours.", "These runs were for 5 cuts of its faces together."]}}